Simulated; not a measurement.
{"formula": "CuTaF6", "space_group": "I4/m", "property": "relaxed structure and formation energy", "method": {"name": "r²SCAN", "program": "dft", "known_error": "On oxides and halides in our tests, it missed measured formation enthalpies by 0.07 eV per atom and volumes by 1% on average. Its competing phases and elements may have used any of our builds. Put on one zero, their energies agreed within 0.13 meV per atom in nine of ten, but about one magnetic run in fifty ended in another state."}, "notes": ["The values with spin–orbit coupling rest on a further run, with no atom moved. All the others leave it out.", "The hull is built from a list of measured and predicted phases of these elements, in the same method. Most of those were relaxed by a learned potential and then loosely by DFT, which in a few left the potential's cell as it was.", "In our tests the cohesive energies of 22 transition metals missed by 0.4 eV per atom on average, and a compound carries its elements' errors in proportion.", "A label such as F1 counts that element's sites, in the structure's order.", "The formation energy is relative to fcc Cu, bcc Ta and F₂ molecules.", "r²SCAN puts Cu's and Ag's filled d levels too high, so such a compound's gap is typically 1 to 2 eV too narrow, and can close.", "With spin–orbit coupling a gap in r²SCAN is usually too narrow, so it needn't be nearer the real one than the gap without."], "values": {"formation_energy_eV_per_atom": -2.897, "energy_above_hull_meV_per_atom": 67, "cohesive_energy_eV_per_atom": 5.04, "band_gap_eV": 1.33, "gap_is_direct": true, "least_direct_gap_eV": 1.33, "density_g_per_cm3": 4.61, "volume_Å3_per_atom": 16.14, "magnetic_order": "none", "formation_energy_with_spin_orbit_eV_per_atom": -2.895, "band_gap_with_spin_orbit_eV": 1.17, "least_direct_gap_with_spin_orbit_eV": 1.17, "dimensions_of_bonding": 3, "is_polar": false, "nearest_neighbours_Å": {"Ta–F": 1.91, "Cu–F": 2.17}, "neighbours": {"Cu": "6 F (4 at 2.17 and 2 at 2.18 Å) [CuF₆ octahedron]", "Ta": "6 F at 1.91 Å [TaF₆ octahedron]", "F1": "1 Ta at 1.91 Å and 1 Cu at 2.18 Å (Ta–F–Cu 180°)", "F2": "1 Ta at 1.91 Å and 1 Cu at 2.17 Å (Ta–F–Cu 153°)"}, "shortest_distances_of_other_pairs_Å": {"Cu–Ta": 3.97}, "lowest_mixture_of_other_formulas": [{"formula": "CuTa2F12", "space_group": "P-1", "share_of_atoms": 0.938, "formation_energy_eV_per_atom": -3.162, "structure_is_by_analogy": true}, {"formula": "Cu", "share_of_atoms": 0.062}], "energy_above_that_mixture_meV_per_atom": 67}, "structure": {"cell": {"a": 5.615, "c": 8.192}, "sites": [["Cu", "2a", 0, 0, 0], ["Ta", "2b", 0, 0, 0.5], ["F", "4e", 0, 0, 0.2666], ["F", "8h", 0.2072, 0.3252, 0]], "relaxed_in": "r²SCAN", "before_relaxation": {"source": "a calculated one, made by putting other elements into a structure from the Materials Project or the Crystallography Open Database and relaxing it with the learned potential PET-OMat", "space_group": "C2/m", "cell": {"a": 8.128, "b": 8.217, "c": 5.826, "beta": 133.7}, "sites": [["Cu", "2a", 0, 0, 0], ["Ta", "2b", 0, 0.5, 0], ["F", "4g", 0, 0.2645, 0], ["F", "4i", 0.2291, 0, 0.9281], ["F", "4i", 0.3133, 0, 0.5479]]}}, "notes_on_the_results": {"notes": ["DFT reaches this structure both by itself and after a learned potential has taken the relaxation's first steps. No distortion of lower symmetry was looked for, except any that an order of spins or orbitals brings, so the crystal may be unstable against one.", "The crystal's relaxation began in space group C2/m with 8 atoms in the primitive cell, and ended within 0.03 Å of the higher symmetry of space group I4/m.", "Through its 6 F, Cu shares corners with 6 Ta. Through its 6 F, Ta shares corners with 6 Cu.", "Another structure of this formula, one built by analogy with a form of AgTaF₆, in space group P4_2/mcm, lies 18 meV per atom above the crystal.", "No moments survive from a start with parallel spins.", "The band gap is direct, at the zone-boundary point k = (0.5, 0, 0.5). Here k is in the reciprocal axes of the conventional cell."]}, "run_times": {"relaxation_and_ground_state": ["r²SCAN single point, 3 runs (8 atoms): from 6 s (48 k-points) to 11 s (4×4×4 k-mesh, spin-polarised) on 4 vCPUs (AMD EPYC), summing to 27 s.", "r²SCAN relaxation, 3 runs (8 atoms): from 11 s (4×4×4 k-mesh, 2 steps) to 16 s (4×4×4 k-mesh, 7 steps) on 4 vCPUs (AMD EPYC), summing to 42 s.", "r²SCAN relaxation (8 atoms, 300 k-points, 2 steps): 7 s on 16 vCPUs (AMD EPYC).", "r²SCAN single point with band energies, 2 runs (8 atoms, 4×4×4 k-mesh): 8 s (bands at 48 k-points) and 14 s (bands at 148 k-points) on 4 vCPUs (AMD EPYC).", "r²SCAN+SOC single point with band energies (8 atoms, 48 k-points, bands at 8 k-points): 13 s on 4 vCPUs (AMD EPYC).", "r²SCAN+SOC single point with band energies (8 atoms, 48 k-points, with a search for the band edges over many further k-points): 7 s on 16 vCPUs (AMD EPYC).", "Together these used 11 vCPU-minutes."]}}